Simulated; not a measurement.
{"formula": "Li3Al(BO3)2", "space_group": "P-1", "property": "band gap under pressure", "method": {"name": "r²SCAN, from cells of slightly less and more volume with the shape and atoms relaxed, at 0 K", "program": "dft", "known_error": "In our tests of r²SCAN on nine mostly stiff crystals without moments, the gap's dE/d ln V was on average 1.0 eV from the measured one and its dE/dP 7 meV per GPa, though a soft crystal's error per GPa can be many times that."}, "notes": ["The remaining notes are on the crystal's structure and ground state.", "The gap in r²SCAN is typically 20 to 30% too narrow, by our tests."], "caution": "The crystal's structure or ground state is in some doubt; see the notes after the results.", "structure": {"cell": {"a": 4.871, "b": 6.159, "c": 7.879, "alpha": 74.61, "beta": 89.29, "gamma": 89.49}, "sites": [["Li", "2i", 0.1682, 0.2626, 0.3892], ["Li", "2i", 0.1765, 0.9687, 0.7385], ["Li", "2i", 0.3192, 0.1037, 0.0716], ["Al", "2i", 0.3508, 0.4471, 0.7278], ["B", "2i", 0.1642, 0.6732, 0.0901], ["B", "2i", 0.3414, 0.8215, 0.4301], ["O", "2i", 0.1208, 0.3377, 0.8978], ["O", "2i", 0.2085, 0.9904, 0.3192], ["O", "2i", 0.2266, 0.7059, 0.592], ["O", "2i", 0.2924, 0.8366, 0.9681], ["O", "2i", 0.3103, 0.5139, 0.2167], ["O", "2i", 0.3882, 0.2419, 0.6045]], "relaxed_in": "r²SCAN", "starting_structure": "a measured one from the Crystallography Open Database"}, "values": {"gap_slope_with_pressure_meV_per_GPa": 87.8, "gap_slope_with_log_volume_eV": -5.14, "least_direct_gap_slope_with_log_volume_eV": -5.39, "hydrostatic_bulk_modulus_GPa": 58.5}, "ground_state": {"method": "r²SCAN", "program": "dft", "energy_above_hull_meV_per_atom": 16, "band_gap_eV": 5.72, "magnetic_order": "none"}, "notes_on_the_results": {"notes": ["With 2% less and more volume (steps of 0.02 in ln V), and the shape and atoms relaxed, the pressure changes by +1.24 and −1.10 GPa, which is a bulk modulus of 58.5 GPa. Each 1% of volume changes a by 0.07%, b by 0.71% and c by 0.43%, and the angles too.", "The r²SCAN gap changes by +108 meV when squeezed and by −97 meV when stretched, so dE/d ln V is −5.14 eV and dE/dP is 87.8 meV per GPa.", "The least direct gap changes by +111 meV when squeezed and by −105 meV when stretched, so its dE/d ln V is −5.39 eV and its dE/dP is 92.2 meV per GPa.", "The remaining notes are on the crystal's structure and ground state.", "Learned potentials relaxed some other structures of this formula and put them higher, and DFT didn't calculate them, so one may still be lower."]}, "run_times": {"this_property": ["r²SCAN relaxation in a fixed cell, 9 runs (24 atoms, 160 k-points): from 17 s (2 steps) to 31 s (6 steps) on 16 vCPUs (AMD EPYC), summing to 3.7 min.", "r²SCAN single point with band energies, 3 runs (24 atoms, 48 k-points, bands at 95 k-points): 8 to 14 s each on 16 vCPUs (AMD EPYC), summing to 31 s.", "Together these used 67 vCPU-minutes."]}}